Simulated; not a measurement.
{"step": "Mo((CH3)3CN)2Cl2* + Zn* → Mo((CH3)3CN)2Cl* + ZnCl*", "face": "Mo(110)", "about": "Part of a network of reactions for the thermal atomic layer deposition of Mo on itself. The slab was cut from the crystal at rev-vdW-DF2's lattice (a = 3.149 Å), and is 6.7 Å thick, with its lowest 50% of atoms held. In rev-vdW-DF2's tests of this slab with Cl, CO and an adatom, a finer k-mesh than the energies' moved an energy of adsorption by up to 0.03 eV (1.5%), a wider cell (where the site was the same) by 0.02 eV (0.8%), and more held layers by 0.02 eV (0.9%), where the percentages are of those energies' mean size. ", "method": "Plane-wave PAW DFT in our DFT code. rev-vdW-DF2 made the structures and vibrations, from starts that learned potentials proposed, and r²SCAN+rVV10, optB88-vdW and RPBE are single points on those structures. optB88-vdW is close kin to rev-vdW-DF2, so their agreement shows little, and RPBE has no dispersion, so it binds large fragments too weakly. A star marks what is adsorbed. Each fragment is alone in its cell on a clean face, where a film that grows is crowded and rough. Energies are electronic, with no zero-point energy unless they say so. The slab is Mo100, with its lowest 50 atoms held, in a cell of 1.75 nm² by 25 Å, with a dipole correction. Its k-mesh is 2×2 shifted for structures and 3×3 for energies, which are extrapolated from a Gaussian smearing of 0.2 eV. Each energy had a search for lower electronic states. rev-vdW-DF2's also tested for a magnet, and the other methods have spin only where it found one. Wavenumbers are with the slab held still, so by the reduced mass the stretch of a bond to one of its atoms is too low, by up to about half where that atom is much the lighter. Reactants and products are each at their lowest found, and apart, from runs that aren't among those timed here. For a metal complex that any cycle doses, a whole silane, H2, O2, O3 and N2O, that is only among the forms in which it lands from the gas. Atoms count as bonded within 1.22 times the sum of their covalent radii plus 0.1 Å, and hollows of different stacking aren't told apart.", "search": "The learned potential PET-MAD began 36 scans and 80 guesses with the bonds half made, and refined the lowest, which it also tried at 24 other places. Another learned potential climbed from 32 copies of the lowest tops. A second search began from a low pose of Mo((CH3)3CN)2Cl2* that DFT had relaxed. DFT tried 3 of the lowest paths, and a lower one may exist. Moves between sites and conformers are taken to be faster than the step. One calculator jumped between all these structures, which is the likely cause of any warning on its trajectory's energy.", "known_errors": ["Against 15 barriers of small molecules on Ru, Rh, Ir and NiAl, derived from measurements (three are those of functionals that match molecular beams, one of them RPBE), the mean absolute error was 0.41 eV (46% of the mean size) in rev-vdW-DF2, 0.50 (55%) in r²SCAN+rVV10, 0.35 (39%) in optB88-vdW and 0.16 (18%) in RPBE. On average rev-vdW-DF2 put the 7 from the gas 0.56 eV (77%) too low, the 5 splittings on the surface 0.29 eV (31%) too low and the 3 recombinations 0.28 eV (22%) too high. In rev-vdW-DF2, 29 differences between them of over 0.2 eV (0.87 on average) were 58% off, and 86% had the right sign. So rev-vdW-DF2 missed our pass mark (0.2 eV and 25%, with differences under 50% off and 85% right in sign). RPBE met it. Trends between faces are barely tested. No measured case had a halogen, a precursor or a large ligand, or was on Mo or a silicide.", "In all 26 whole reactions that were checked against tabulated enthalpies (of metal halides, carbonyls and RuO₄), all four methods put the way from the gaseous precursor to the film too far uphill, by a mean 1.6 to 1.9 eV a molecule (47% to 57% of the mean size). Their spread doesn't show this error, and how it's shared among the steps is unknown.", "A random 162 steps were searched again on PET-MAD alone, about three times as hard and from another seed. In rev-vdW-DF2 its top was over 0.1 eV lower (about 14% of a typical barrier) in 24, and that much higher in 11. Only 10 of the lower ones were converged saddles that lead to the products, and those were at most 0.5 eV lower.", "As a test of the program alone, VASP made r²SCAN+rVV10 single points on the same structures for 1099 steps of smaller fragments without spin. Its barriers differed from our DFT code's by a mean 0.004 eV (0.6% of their mean size), and by at most 0.03."], "outcome": "The top is a saddle that was converged on DFT's forces, with a negative curvature along its mode. DFT relaxations from its two sides gave the structures before and after it. Those could stop at 0.05 eV/Å, so either may be a shelf and no true minimum.", "top_above_the_reactants_eV": {"rev-vdW-DF2": 0.54, "r²SCAN+rVV10": 0.6, "optB88-vdW": 0.5, "RPBE": 0.39, "range": "0.21 eV, 41% of their mean size (0.10 eV without RPBE)"}, "reaction_energy_eV": {"rev-vdW-DF2": 0.48, "r²SCAN+rVV10": 0.46, "optB88-vdW": 0.5, "RPBE": 0.41, "range": "0.09 eV, 19% of their mean size (0.04 eV without RPBE)", "signs": "agree"}, "rates": {"about": "By transition-state theory, at kT/h over the highest in free energy of the top and the two sides, with no tunnelling, diffusion or count of equivalent paths. Where two fragments meet, a constant is per site, and is to be multiplied by both coverages. The adsorbate's atoms vibrate harmonically on a rigid slab, with imaginary modes and those under 50 cm⁻¹ raised to that, which understates the entropy of what is loosely bound.", "°C": [200, 300, 400], "forward": {"rev-vdW-DF2_zero_point_change_to_the_top_eV": -0.02, "rev-vdW-DF2_prefactor_over_the_top_at_300_°C_per_s": "2.0e+13", "log10_rate_constant_per_s": {"rev-vdW-DF2": [7.7, 8.7, 9.4], "r²SCAN+rVV10": [7.1, 8.2, 9.0], "optB88-vdW": [8.2, 9.1, 9.8], "RPBE": [9.4, 10.1, 10.6], "range": [2.3, 1.9, 1.6], "range_without_RPBE": [1.1, 0.9, 0.8]}}, "backward": {"rev-vdW-DF2_zero_point_change_to_the_top_eV": 0.01, "rev-vdW-DF2_prefactor_over_the_top_at_300_°C_per_s": "6.8e+12", "log10_rate_constant_per_s": {"rev-vdW-DF2": [12.0, 12.1, 12.2], "r²SCAN+rVV10": [11.2, 11.5, 11.7], "optB88-vdW": [12.6, 12.7, 12.7], "RPBE": [12.9, 12.9, 12.9], "range": [1.7, 1.4, 1.2], "range_without_RPBE": [1.4, 1.2, 1.0]}}}, "in_rev-vdW-DF2": {"apart": {"Mo((CH3)3CN)2Cl2*": "Mo to 3 Mo; N to 1 Mo (×2); Cl to 3 Mo (×2)", "Zn*": "Zn to 4 Mo", "Mo((CH3)3CN)2Cl*": "Mo to 4 Mo; N to 1 Mo; N to 2 Mo; Cl to 2 Mo", "ZnCl*": "Zn to 3 Mo; Cl to 1 Mo"}, "along_the_path": {"before": {"eV_against_the_top_on_the_structures_mesh": -0.5, "parting_Mo1–Cl31_Å": 2.76, "forming_Cl31–Zn32_Å": 3.94, "bonded": "Mo to 3 Mo; N to 1 Mo (×2); Cl to 3 Mo (×2); Zn to 4 Mo"}, "top": {"eV_against_the_top_on_the_structures_mesh": 0.0, "parting_Mo1–Cl31_Å": 3.91, "forming_Cl31–Zn32_Å": 2.76, "bonded": "Mo to 3 Mo; N to 1 Mo (×2); Cl to 3 Mo; Cl to 1 Mo; Zn to 4 Mo"}, "after": {"eV_against_the_top_on_the_structures_mesh": -0.05, "parting_Mo1–Cl31_Å": 4.41, "forming_Cl31–Zn32_Å": 2.44, "bonded": "Mo to 3 Mo; N to 1 Mo (×2); Cl to 3 Mo; Cl to 1 Mo; Zn to 3 Mo"}}, "at_the_top": {"bonds_to_the_slab_Å": {"Mo1–Mo(s)": [2.56, 2.64, 2.67], "N15–Mo(s)": [2.0], "N29–Mo(s)": [2.0], "Cl30–Mo(s)": [2.58, 2.75, 2.85], "Cl31–Mo(s)": [2.49], "Zn32–Mo(s)": [2.67, 2.7, 2.82, 3.15]}, "own_bonds_Å": {"C2–C6": 1.53, "C6–C7": 1.54, "C6–C11": 1.53, "Mo1–N15": 1.95, "C6–N15": 1.47, "C16–C20": 1.54, "C20–C21": 1.54, "C20–C25": 1.53, "Mo1–N29": 1.94, "C20–N29": 1.47, "Mo1–Cl30": 2.61}, "bader_charge_e": -1.81, "bader_charges_e": {"Mo1": 1.02, "C2": -0.01, "C6": 0.36, "C7": 0.01, "C11": 0.02, "N15": -1.15, "C16": 0.01, "C20": 0.36, "C21": 0.02, "C25": 0.01, "N29": -1.12, "Cl30": -0.62, "Cl31": -0.64, "Zn32": 0.05}, "work_function_eV": {"clean": 4.84, "with_it": 3.92}, "d_band_centre_of_the_bonded_atoms_when_clean_eV": -0.2, "largest_move_of_a_slab_atom_Å": 0.24, "wavenumbers_cm-1": "75i 34 41 47 53 55 62 65 79 87 91 111 121 142 160 168 188 195 205 209 217 224 240 247 265 272 283 295 301 331 352 354 380 385 488 493 503 511 608 628 772 774 880 881 896 898 910 923 971 980 982 984 1004 1007 1146 1152 1183 1187 1192 1195 1299 1316 1327 1338 1354 1360 1384 1398 1401 1408 1409 1422 1426 1428 1438 1442 1446 1449 2727 2812 2828 2891 2921 2929 2940 2954 2964 2972 2991 2991 2997 3005 3005 3008 3010 3017", "structure_Å": "Mo1 0.00 0.00 2.13; C2 -1.69 -3.82 3.04; H3 -2.62 -3.31 2.72; H4 -1.34 -4.52 2.24; H5 -1.92 -4.45 3.91; C6 -0.59 -2.80 3.37; C7 -1.06 -1.94 4.56; H8 -1.24 -2.57 5.45; H9 -0.30 -1.20 4.83; H10 -2.00 -1.42 4.31; C11 0.71 -3.53 3.71; H12 1.51 -2.81 3.95; H13 1.05 -4.14 2.85; H14 0.57 -4.21 4.57; N15 -0.34 -1.91 2.23; C16 1.89 0.73 4.67; H17 0.91 1.24 4.71; H18 2.46 1.04 5.55; H19 1.73 -0.36 4.73; C20 2.63 1.09 3.38; C21 2.90 2.61 3.35; H22 3.51 2.87 2.46; H23 1.96 3.18 3.32; H24 3.48 2.91 4.24; C25 3.95 0.32 3.31; H26 4.55 0.63 2.43; H27 4.58 0.54 4.19; H28 3.78 -0.76 3.25; N29 1.79 0.73 2.22; Cl30 -0.93 2.44 2.17; Cl31 -3.88 0.31 2.55; Zn32 -5.86 2.17 2.08; Mo(s) -1.14 0.78 -0.02; Mo(s) -0.27 -1.86 0.23; Mo(s) 1.67 0.74 0.23; Mo(s) -2.09 3.36 0.05; Mo(s) 0.69 3.31 -0.01; Mo(s) -3.90 0.72 0.09; Mo(s) -6.62 0.69 -0.04; Mo(s) -7.47 3.31 0.06; Mo(s) -4.72 3.33 -0.03"}}, "notes": ["Whatever has over nine atoms other than H is in a wider cell than the rest. Each energy is taken against its own cell's clean slab."], "run_times": ["a search for a fragment's poses with the learned potential PET-MAD (131 atoms): 2,173 s on 16 vCPUs (AMD EPYC).", "a search for a step's saddles with the learned potential PET-MAD, 2 runs (132 atoms): 4,416 to 4,636 s each on 16 vCPUs (AMD EPYC).", "rev-vdW-DF2 search for a saddle and its ends in our DFT code, with the learned potential PET-MAD choosing the steps, 3 runs (132 atoms): 1,198 to 2,693 s each on 16 vCPUs (AMD EPYC, Intel Xeon).", "rev-vdW-DF2 relaxation of a slab in our DFT code (100 atoms): 112 s on 16 vCPUs (AMD EPYC).", "rev-vdW-DF2 single point on a slab in our DFT code, with a search for lower electronic states, 2 runs (100 atoms): 64 to 610 s each on 16 vCPUs (AMD EPYC).", "r²SCAN+rVV10 single point on a slab in our DFT code, with a search for lower electronic states, 2 runs (100 to 132 atoms): 253 to 368 s each on 16 vCPUs (AMD EPYC).", "optB88-vdW single point on a slab in our DFT code, with a search for lower electronic states, 2 runs (100 to 132 atoms): 78 to 158 s each on 16 vCPUs (AMD EPYC, Intel Xeon).", "RPBE single point on a slab in our DFT code, with a search for lower electronic states, 2 runs (100 to 132 atoms): 63 to 161 s each on 16 vCPUs (AMD EPYC, Intel Xeon).", "searches for saddles and their ends with a learned potential, and not DFT (132 atoms): 36 s on one shared H100.", "a run of our DFT code that needed more memory (132 atoms): 609 s on 16 vCPUs (Intel Xeon).", "rev-vdW-DF2 single point on a slab in our DFT code, with a search for lower electronic states (132 atoms): 332 s on 32 vCPUs (Intel Xeon).", "rev-vdW-DF2 force constants of an adsorbate by finite differences in our DFT code, 6 runs (132 atoms): 1,112 to 2,428 s each on 16 vCPUs (AMD EPYC, Intel Xeon)."]}